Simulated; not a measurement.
{"series": "Core levels after adsorption of Hf(NEtMe)4 on the metals, nitrides and oxides that meet in selective deposition", "what_changes": "the surface", "about": "These values are gathered from the members' own records, and the series may have further members that aren't given here. A pair of members is compared in the methods that have both. The methods disagree on it if two put it in opposite orders, each by more than any stated margin, and it's otherwise too close to tell if one is within that margin. Signs are counted likewise. A percentage is null where the mean size is within the margin. Agreement between methods doesn't show that they're right.", "quantities": [{"quantity": "Hf 4f7/2 binding energy from the Fermi level, in eV", "methods_and_checks": ["Plane-wave PAW DFT in VASP 6.6.1, as the difference of total energies with and without a core hole, corrected on a surface for the hole's periodic images. Each functional takes the same structure, which r²SCAN+rVV10 in our DFT code relaxed, mostly from a learned potential's proposal. Each element's binding energies are tied to one measured line, so the functionals' agreement on their size shows little, and it's their changes between members that test them. The runs have a frozen core, and on our test molecules r²SCAN's 2p shifts of Al, Si, P and S were on average 6 to 7% larger than all-electron PySCF's, by up to 0.6 eV, and some metals' were off by as large a share or more. A small shift whose initial- and final-state parts nearly cancel can be off by a larger one. A member with unlike atoms of an element gives the sort that its note names. Unless the quantity names an element, that atom can be of another element from one member to the next, as the one that binds comes first. Outside metals each face has its own zero, its vacuum level, so a change of binding energy between faces includes that of their potentials, and spectra wouldn't show it as it stands. Members can differ in their site and coverage, and their own records have the known errors."], "members": [{"member": "bare Cu(111)", "note": "4f7/2 of Hf in Hf(NEtMe)4, bonded to 4 N, and to Cu of the surface; its sort is unchecked against measurements", "r²SCAN": 15.61, "RPBE": 15.48, "PBEsol": 15.29}, {"member": "bare Ru(0001)", "note": "4f7/2 of Hf in Hf(NEtMe)4, bonded to 4 N, and to 2 Ru of the surface; its sort is unchecked against measurements", "r²SCAN": 15.22, "RPBE": 15.1, "PBEsol": 14.97}, {"member": "Ru(0001), with a quarter layer of O in hcp hollows (2×2)", "note": "4f7/2 of Hf in Hf(NEtMe)4, bonded to 4 N, and to O of the surface; its own record has a doubt; its sort is unchecked against measurements", "r²SCAN": 15.67, "RPBE": 15.53, "PBEsol": 15.35}, {"member": "bare Mo(110)", "note": "4f7/2 of Hf in Hf(NEtMe)4, bonded to 4 N; its sort is unchecked against measurements", "r²SCAN": 15.33, "RPBE": 15.23, "PBEsol": 15.12}, {"member": "Mo(110), with half a layer of O in threefold hollows (2×1)", "note": "4f7/2 of Hf in Hf(NEtMe)4, bonded to 4 N, and to 2 O of the surface; its sort is unchecked against measurements", "r²SCAN": 15.66, "RPBE": 15.52, "PBEsol": 15.35}, {"member": "bare W(110)", "note": "4f7/2 of Hf in Hf(NEtMe)4, bonded to 4 N; its sort is unchecked against measurements", "r²SCAN": 15.17, "RPBE": 15.07, "PBEsol": 14.96}, {"member": "bare TiN(100)", "note": "4f7/2 of Hf in Hf(NEtMe)4, bonded to 4 N, and to N of the surface; its sort is unchecked against measurements", "r²SCAN": 16.14, "RPBE": 15.96, "PBEsol": 15.82}], "agreement": {"margin": 0.1, "all methods": {"on_each_member's_sign": {"agree": 7, "disagree": 0}, "on_each_pair's_order": {"agree": 17, "disagree": 0, "too_close_to_tell": 4}}, "RPBE against r²SCAN": {"on_each_member's_sign": {"agree": 7, "disagree": 0}, "on_each_pair's_order": {"agree": 17, "disagree": 0, "too_close_to_tell": 4}, "mean_difference": -0.13, "mean_absolute_difference_in_changes_between_members_as_percent_of_their_mean_size": 8.2}, "PBEsol against r²SCAN": {"on_each_member's_sign": {"agree": 7, "disagree": 0}, "on_each_pair's_order": {"agree": 17, "disagree": 0, "too_close_to_tell": 4}, "mean_difference": -0.277, "mean_absolute_difference_as_percent_of_the_mean_size": 1.8, "mean_absolute_difference_in_changes_between_members_as_percent_of_their_mean_size": 15.0}}}, {"quantity": "shift from free Hf(NEtMe)4's Hf bonded to 4 N, in eV", "methods_and_checks": ["Plane-wave PAW DFT in VASP 6.6.1, as the difference of total energies with and without a core hole, corrected on a surface for the hole's periodic images. Each functional takes the same structure, which r²SCAN+rVV10 in our DFT code relaxed, mostly from a learned potential's proposal. Each element's binding energies are tied to one measured line, so the functionals' agreement on their size shows little, and it's their changes between members that test them. The runs have a frozen core, and on our test molecules r²SCAN's 2p shifts of Al, Si, P and S were on average 6 to 7% larger than all-electron PySCF's, by up to 0.6 eV, and some metals' were off by as large a share or more. A small shift whose initial- and final-state parts nearly cancel can be off by a larger one. A member with unlike atoms of an element gives the sort that its note names. Unless the quantity names an element, that atom can be of another element from one member to the next, as the one that binds comes first. Outside metals each face has its own zero, its vacuum level, so a change of binding energy between faces includes that of their potentials, and spectra wouldn't show it as it stands. Members can differ in their site and coverage, and their own records have the known errors."], "members": [{"member": "bare Cu(111)", "note": "4f7/2 of Hf in Hf(NEtMe)4, bonded to 4 N, and to Cu of the surface; counted from free Hf(NEtMe)4's Hf bonded to 4 N; its sort is unchecked against measurements", "r²SCAN": 0.32, "RPBE": 0.15, "PBEsol": 0.35}, {"member": "bare Ru(0001)", "note": "4f7/2 of Hf in Hf(NEtMe)4, bonded to 4 N, and to 2 Ru of the surface; counted from free Hf(NEtMe)4's Hf bonded to 4 N; its sort is unchecked against measurements", "r²SCAN": 0.13, "RPBE": 0.03, "PBEsol": 0.28}, {"member": "Ru(0001), with a quarter layer of O in hcp hollows (2×2)", "note": "4f7/2 of Hf in Hf(NEtMe)4, bonded to 4 N, and to O of the surface; counted from free Hf(NEtMe)4's Hf bonded to 4 N; its own record has a doubt; its sort is unchecked against measurements", "r²SCAN": 0.75, "RPBE": 0.62}, {"member": "bare Mo(110)", "note": "4f7/2 of Hf in Hf(NEtMe)4, bonded to 4 N; counted from free Hf(NEtMe)4's Hf bonded to 4 N; its sort is unchecked against measurements", "r²SCAN": -0.17, "RPBE": -0.26, "PBEsol": 0.0}, {"member": "Mo(110), with half a layer of O in threefold hollows (2×1)", "note": "4f7/2 of Hf in Hf(NEtMe)4, bonded to 4 N, and to 2 O of the surface; counted from free Hf(NEtMe)4's Hf bonded to 4 N; its sort is unchecked against measurements", "r²SCAN": 0.62, "RPBE": 0.48, "PBEsol": 0.64}, {"member": "bare W(110)", "note": "4f7/2 of Hf in Hf(NEtMe)4, bonded to 4 N; counted from free Hf(NEtMe)4's Hf bonded to 4 N; its sort is unchecked against measurements", "r²SCAN": -0.05, "RPBE": -0.18, "PBEsol": 0.02}, {"member": "bare TiN(100)", "note": "4f7/2 of Hf in Hf(NEtMe)4, bonded to 4 N, and to N of the surface; counted from free Hf(NEtMe)4's Hf bonded to 4 N; its sort is unchecked against measurements", "r²SCAN": -1.29, "RPBE": -1.35, "PBEsol": -1.13}, {"member": "β-Si₃N₄(0001) with 6.0 NH₂ and 6.0 NH per nm²", "note": "4f7/2 of Hf in Hf(NEtMe)4 (which has no bond to the surface), bonded to 4 N; counted from free Hf(NEtMe)4's Hf bonded to 4 N; its sort is unchecked against measurements", "r²SCAN": -0.47, "HSE06": -0.46, "PBEsol": -0.5}, {"member": "hydroxylated α-Al₂O₃(0001), with 15.3 bridging OH per nm²", "note": "4f7/2 of Hf in Hf(NEtMe)4, bonded to 4 N, and to O of the surface; counted from free Hf(NEtMe)4's Hf bonded to 4 N; its sort is unchecked against measurements", "r²SCAN": -0.4, "HSE06": -0.38, "PBEsol": -0.43}, {"member": "hydroxylated monoclinic HfO₂(-111), with 2.3 terminal OH and 2.3 bridging OH per nm²", "note": "4f7/2 of Hf in Hf(NEtMe)4, bonded to 4 N and C, and to 2 O of the surface; counted from free Hf(NEtMe)4's Hf bonded to 4 N; its sort is unchecked against measurements", "r²SCAN": 0.78, "PBEsol": 0.7}, {"member": "amorphous SiO₂ with 4.1 OH per nm²", "note": "4f7/2 of Hf in Hf(NEtMe)4, bonded to 4 N, and to O of the surface; counted from free Hf(NEtMe)4's Hf bonded to 4 N; its sort is unchecked against measurements", "r²SCAN": 0.67, "HSE06": 0.7, "PBEsol": 0.61}, {"member": "α-cristobalite SiO₂(101) with 4.9 single silanols per nm²", "note": "4f7/2 of Hf in Hf(NEtMe)4 (which has no bond to the surface), bonded to 4 N; counted from free Hf(NEtMe)4's Hf bonded to 4 N; its own record has a doubt; its sort is unchecked against measurements", "r²SCAN": 0.23, "HSE06": 0.23, "PBEsol": 0.2}, {"member": "amorphous SiO₂ with 4.1 Si–CH₃ per nm²", "note": "4f7/2 of Hf in Hf(NEtMe)4 (which has no bond to the surface), bonded to 4 N; counted from free Hf(NEtMe)4's Hf bonded to 4 N; its sort is unchecked against measurements", "r²SCAN": -0.64, "HSE06": -0.64, "PBEsol": -0.67}, {"member": "α-cristobalite SiO₂(101) with 2.4 OSiMe₃ and 2.4 OH per nm²", "note": "4f7/2 of Hf in Hf(NEtMe)4 (which has no bond to the surface), bonded to 4 N; counted from free Hf(NEtMe)4's Hf bonded to 4 N; its sort is unchecked against measurements", "r²SCAN": -0.6, "HSE06": -0.6, "PBEsol": -0.63}]}, {"quantity": "N 1s binding energy from the Fermi level, in eV", "methods_and_checks": ["Plane-wave PAW DFT in VASP 6.6.1, as the difference of total energies with and without a core hole, corrected on a surface for the hole's periodic images. Each functional takes the same structure, which r²SCAN+rVV10 in our DFT code relaxed, mostly from a learned potential's proposal. Each element's binding energies are tied to one measured line, so the functionals' agreement on their size shows little, and it's their changes between members that test them. The runs have a frozen core, and on our test molecules r²SCAN's 2p shifts of Al, Si, P and S were on average 6 to 7% larger than all-electron PySCF's, by up to 0.6 eV, and some metals' were off by as large a share or more. A small shift whose initial- and final-state parts nearly cancel can be off by a larger one. A member with unlike atoms of an element gives the sort that its note names. Unless the quantity names an element, that atom can be of another element from one member to the next, as the one that binds comes first. Outside metals each face has its own zero, its vacuum level, so a change of binding energy between faces includes that of their potentials, and spectra wouldn't show it as it stands. Members can differ in their site and coverage, and their own records have the known errors."], "members": [{"member": "bare Cu(111)", "note": "1s of N in Hf(NEtMe)4, bonded to 2 C and Hf, and to Cu of the surface; its sort is unchecked against measurements", "r²SCAN": 398.12, "RPBE": 398.16, "PBEsol": 398.26}, {"member": "bare Ru(0001)", "note": "1s of N in Hf(NEtMe)4, bonded to 2 C and Hf, and to Ru of the surface; its sort is unchecked against measurements", "r²SCAN": 398.61, "RPBE": 398.63, "PBEsol": 398.76}, {"member": "Ru(0001), with a quarter layer of O in hcp hollows (2×2)", "note": "1s of N in Hf(NEtMe)4, bonded to 2 C and Hf, and to Ru of the surface; its own record has a doubt; its sort is unchecked against measurements", "r²SCAN": 397.92, "RPBE": 397.98, "PBEsol": 398.12}, {"member": "bare Mo(110)", "note": "1s of N in Hf(NEtMe)4, bonded to 2 C and Hf, and to Mo of the surface; its sort is unchecked against measurements", "r²SCAN": 398.65, "RPBE": 398.67, "PBEsol": 398.81}, {"member": "Mo(110), with half a layer of O in threefold hollows (2×1)", "note": "1s of N in Hf(NEtMe)4, bonded to 2 C and Hf, and to Mo of the surface; its sort is unchecked against measurements", "r²SCAN": 397.64, "RPBE": 397.7, "PBEsol": 397.86}, {"member": "bare W(110)", "note": "1s of N in Hf(NEtMe)4, bonded to 2 C and Hf, and to W of the surface; its sort is unchecked against measurements", "r²SCAN": 398.63, "RPBE": 398.66, "PBEsol": 398.8}, {"member": "bare TiN(100)", "note": "1s of N in Hf(NEtMe)4, bonded to 2 C and Hf, and to Ti of the surface; its own record has a doubt; its sort is unchecked against measurements. With a hole in every cell the work function is under 2 eV, so the species probably draws too many electrons.", "r²SCAN": 399.18, "RPBE": 399.1, "PBEsol": 399.2}], "agreement": {"margin": 0.1, "all methods": {"on_each_member's_sign": {"agree": 7, "disagree": 0}, "on_each_pair's_order": {"agree": 18, "disagree": 0, "too_close_to_tell": 3}}, "RPBE against r²SCAN": {"on_each_member's_sign": {"agree": 7, "disagree": 0}, "on_each_pair's_order": {"agree": 18, "disagree": 0, "too_close_to_tell": 3}, "mean_difference": 0.0214, "mean_absolute_difference_as_percent_of_the_mean_size": 0.0, "mean_absolute_difference_in_changes_between_members_as_percent_of_their_mean_size": 7.9}, "PBEsol against r²SCAN": {"on_each_member's_sign": {"agree": 7, "disagree": 0}, "on_each_pair's_order": {"agree": 18, "disagree": 0, "too_close_to_tell": 3}, "mean_difference": 0.151, "mean_absolute_difference_as_percent_of_the_mean_size": 0.0, "mean_absolute_difference_in_changes_between_members_as_percent_of_their_mean_size": 11.2}}}, {"quantity": "shift from free Hf(NEtMe)4's N bonded to 2 C and Hf, in eV", "methods_and_checks": ["Plane-wave PAW DFT in VASP 6.6.1, as the difference of total energies with and without a core hole, corrected on a surface for the hole's periodic images. Each functional takes the same structure, which r²SCAN+rVV10 in our DFT code relaxed, mostly from a learned potential's proposal. Each element's binding energies are tied to one measured line, so the functionals' agreement on their size shows little, and it's their changes between members that test them. The runs have a frozen core, and on our test molecules r²SCAN's 2p shifts of Al, Si, P and S were on average 6 to 7% larger than all-electron PySCF's, by up to 0.6 eV, and some metals' were off by as large a share or more. A small shift whose initial- and final-state parts nearly cancel can be off by a larger one. A member with unlike atoms of an element gives the sort that its note names. Unless the quantity names an element, that atom can be of another element from one member to the next, as the one that binds comes first. Outside metals each face has its own zero, its vacuum level, so a change of binding energy between faces includes that of their potentials, and spectra wouldn't show it as it stands. Members can differ in their site and coverage, and their own records have the known errors."], "members": [{"member": "bare Cu(111)", "note": "1s of N in Hf(NEtMe)4, bonded to 2 C and Hf, and to Cu of the surface; counted from free Hf(NEtMe)4's N bonded to 2 C and Hf; its sort is unchecked against measurements", "r²SCAN": 0.2, "RPBE": 0.06, "PBEsol": 0.23}, {"member": "bare Ru(0001)", "note": "1s of N in Hf(NEtMe)4, bonded to 2 C and Hf, and to Ru of the surface; counted from free Hf(NEtMe)4's N bonded to 2 C and Hf; its sort is unchecked against measurements", "r²SCAN": 0.91, "PBEsol": 1.0}, {"member": "Ru(0001), with a quarter layer of O in hcp hollows (2×2)", "note": "1s of N in Hf(NEtMe)4, bonded to 2 C and Hf, and to Ru of the surface; counted from free Hf(NEtMe)4's N bonded to 2 C and Hf; its own record has a doubt; its sort is unchecked against measurements", "r²SCAN": 0.38, "RPBE": 0.31, "PBEsol": 0.49}, {"member": "bare Mo(110)", "note": "1s of N in Hf(NEtMe)4, bonded to 2 C and Hf, and to Mo of the surface; counted from free Hf(NEtMe)4's N bonded to 2 C and Hf; its sort is unchecked against measurements", "r²SCAN": 0.53, "RPBE": 0.42, "PBEsol": 0.61}, {"member": "Mo(110), with half a layer of O in threefold hollows (2×1)", "note": "1s of N in Hf(NEtMe)4, bonded to 2 C and Hf, and to Mo of the surface; counted from free Hf(NEtMe)4's N bonded to 2 C and Hf; its sort is unchecked against measurements", "r²SCAN": -0.01, "RPBE": -0.08, "PBEsol": 0.08}, {"member": "bare W(110)", "note": "1s of N in Hf(NEtMe)4, bonded to 2 C and Hf, and to W of the surface; counted from free Hf(NEtMe)4's N bonded to 2 C and Hf; its sort is unchecked against measurements", "RPBE": 0.66, "PBEsol": 0.79}, {"member": "bare TiN(100)", "note": "1s of N in Hf(NEtMe)4, bonded to 2 C and Hf, and to Ti of the surface; counted from free Hf(NEtMe)4's N bonded to 2 C and Hf; its own record has a doubt; its sort is unchecked against measurements. With a hole in every cell the work function is under 2 eV, so the species probably draws too many electrons.", "r²SCAN": -0.86, "RPBE": -0.96, "PBEsol": -0.83}, {"member": "β-Si₃N₄(0001) with 6.0 NH₂ and 6.0 NH per nm²", "note": "1s of N in Hf(NEtMe)4 (which has no bond to the surface), bonded to 2 C and Hf; counted from free Hf(NEtMe)4's N bonded to 2 C and Hf; its sort is unchecked against measurements", "r²SCAN": -0.65, "HSE06": -0.67, "PBEsol": -0.68}, {"member": "hydroxylated α-Al₂O₃(0001), with 15.3 bridging OH per nm²", "note": "1s of N in Hf(NEtMe)4, bonded to 2 C and Hf; the mean of 1 at -1.32 and 3 at -0.94 in r²SCAN; counted from free Hf(NEtMe)4's N bonded to 2 C and Hf; its sort is unchecked against measurements", "r²SCAN": -1.04, "HSE06": -1.07, "PBEsol": -1.03}, {"member": "hydroxylated monoclinic HfO₂(-111), with 2.3 terminal OH and 2.3 bridging OH per nm²", "note": "1s of N in Hf(NEtMe)4, bonded to 2 C and Hf, and to Hf of the surface; counted from free Hf(NEtMe)4's N bonded to 2 C and Hf; its sort is unchecked against measurements", "r²SCAN": -0.15, "HSE06": -0.11, "PBEsol": -0.16}, {"member": "amorphous SiO₂ with 4.1 OH per nm²", "note": "1s of N in Hf(NEtMe)4, bonded to 2 C and Hf, and to Si of the surface; counted from free Hf(NEtMe)4's N bonded to 2 C and Hf; its sort is unchecked against measurements", "r²SCAN": 1.68, "HSE06": 1.72, "PBEsol": 1.62}, {"member": "α-cristobalite SiO₂(101) with 4.9 single silanols per nm²", "note": "1s of N in Hf(NEtMe)4 (which has no bond to the surface), bonded to 2 C and Hf; counted from free Hf(NEtMe)4's N bonded to 2 C and Hf; its own record has a doubt; its sort is unchecked against measurements", "r²SCAN": 0.21, "HSE06": 0.18, "PBEsol": 0.18}, {"member": "amorphous SiO₂ with 4.1 Si–CH₃ per nm²", "note": "1s of N in Hf(NEtMe)4 (which has no bond to the surface), bonded to 2 C and Hf; counted from free Hf(NEtMe)4's N bonded to 2 C and Hf; its sort is unchecked against measurements", "r²SCAN": -0.66, "HSE06": -0.68, "PBEsol": -0.7}, {"member": "α-cristobalite SiO₂(101) with 2.4 OSiMe₃ and 2.4 OH per nm²", "note": "1s of N in Hf(NEtMe)4 (which has no bond to the surface), bonded to 2 C and Hf; counted from free Hf(NEtMe)4's N bonded to 2 C and Hf; its sort is unchecked against measurements", "r²SCAN": -0.79, "HSE06": -0.81, "PBEsol": -0.83}]}, {"quantity": "C 1s binding energy from the Fermi level, in eV", "methods_and_checks": ["Plane-wave PAW DFT in VASP 6.6.1, as the difference of total energies with and without a core hole, corrected on a surface for the hole's periodic images. Each functional takes the same structure, which r²SCAN+rVV10 in our DFT code relaxed, mostly from a learned potential's proposal. Each element's binding energies are tied to one measured line, so the functionals' agreement on their size shows little, and it's their changes between members that test them. The runs have a frozen core, and on our test molecules r²SCAN's 2p shifts of Al, Si, P and S were on average 6 to 7% larger than all-electron PySCF's, by up to 0.6 eV, and some metals' were off by as large a share or more. A small shift whose initial- and final-state parts nearly cancel can be off by a larger one. A member with unlike atoms of an element gives the sort that its note names. Unless the quantity names an element, that atom can be of another element from one member to the next, as the one that binds comes first. Outside metals each face has its own zero, its vacuum level, so a change of binding energy between faces includes that of their potentials, and spectra wouldn't show it as it stands. Members can differ in their site and coverage, and their own records have the known errors."], "members": [{"member": "bare Cu(111)", "note": "1s of C in Hf(NEtMe)4, bonded to 2 H, N and C; its sort is unchecked against measurements", "r²SCAN": 285.58, "RPBE": 285.58, "PBEsol": 285.52}, {"member": "bare Ru(0001)", "note": "1s of C in Hf(NEtMe)4, bonded to 2 H, N and C; the mean of 1 at 286.12 and 3 at 285.41 in r²SCAN; its own record has a doubt; its sort is unchecked against measurements. With a hole in every cell the work function is under 2 eV, so the species probably draws too many electrons.", "r²SCAN": 285.59, "RPBE": 285.54, "PBEsol": 285.52}, {"member": "Ru(0001), with a quarter layer of O in hcp hollows (2×2)", "note": "1s of C in Hf(NEtMe)4, bonded to 2 H, N and C; the mean of 3 at 286.10 and 1 at 285.42 in r²SCAN; its own record has a doubt; its sort is unchecked against measurements. With a hole in every cell the work function is under 2 eV, so the species probably draws too many electrons.", "r²SCAN": 285.93, "RPBE": 285.94, "PBEsol": 285.9}, {"member": "bare Mo(110)", "note": "1s of C in Hf(NEtMe)4, bonded to 2 H, N and C; its sort is unchecked against measurements", "r²SCAN": 285.62, "RPBE": 285.57, "PBEsol": 285.56}, {"member": "Mo(110), with half a layer of O in threefold hollows (2×1)", "note": "1s of C in Hf(NEtMe)4, bonded to 3 H and N; its sort is unchecked against measurements", "r²SCAN": 284.96, "RPBE": 284.97, "PBEsol": 284.92}, {"member": "bare W(110)", "note": "1s of C in Hf(NEtMe)4, bonded to 2 H, N and C, and to W of the surface; its sort is unchecked against measurements", "r²SCAN": 285.59, "RPBE": 285.57, "PBEsol": 285.59}, {"member": "bare TiN(100)", "note": "1s of C in Hf(NEtMe)4, bonded to 3 H and N; its own record has a doubt; its sort is unchecked against measurements. With a hole in every cell the work function is under 2 eV, so the species probably draws too many electrons.", "r²SCAN": 286.56, "RPBE": 286.44, "PBEsol": 286.36}]}, {"quantity": "shift from free Hf(NEtMe)4's C bonded to 2 H, N and C, in eV", "methods_and_checks": ["Plane-wave PAW DFT in VASP 6.6.1, as the difference of total energies with and without a core hole, corrected on a surface for the hole's periodic images. Each functional takes the same structure, which r²SCAN+rVV10 in our DFT code relaxed, mostly from a learned potential's proposal. Each element's binding energies are tied to one measured line, so the functionals' agreement on their size shows little, and it's their changes between members that test them. The runs have a frozen core, and on our test molecules r²SCAN's 2p shifts of Al, Si, P and S were on average 6 to 7% larger than all-electron PySCF's, by up to 0.6 eV, and some metals' were off by as large a share or more. A small shift whose initial- and final-state parts nearly cancel can be off by a larger one. A member with unlike atoms of an element gives the sort that its note names. Unless the quantity names an element, that atom can be of another element from one member to the next, as the one that binds comes first. Outside metals each face has its own zero, its vacuum level, so a change of binding energy between faces includes that of their potentials, and spectra wouldn't show it as it stands. Members can differ in their site and coverage, and their own records have the known errors."], "members": [{"member": "bare Cu(111)", "note": "1s of C in Hf(NEtMe)4, bonded to 2 H, N and C; counted from free Hf(NEtMe)4's C bonded to 2 H, N and C; its sort is unchecked against measurements", "r²SCAN": -0.39, "RPBE": -0.54, "PBEsol": -0.39}, {"member": "bare Ru(0001)", "note": "1s of C in Hf(NEtMe)4, bonded to 2 H, N and C; the mean of 1 at 0.34 and 3 at -0.35 in r²SCAN; counted from free Hf(NEtMe)4's C bonded to 2 H, N and C; its own record has a doubt; its sort is unchecked against measurements. With a hole in every cell the work function is under 2 eV, so the species probably draws too many electrons.", "r²SCAN": -0.18, "RPBE": -0.33, "PBEsol": -0.14}, {"member": "Ru(0001), with a quarter layer of O in hcp hollows (2×2)", "note": "1s of C in Hf(NEtMe)4, bonded to 2 H, N and C; the mean of 3 at 0.48 and 1 at -0.16 in r²SCAN; counted from free Hf(NEtMe)4's C bonded to 2 H, N and C; its own record has a doubt; its sort is unchecked against measurements. With a hole in every cell the work function is under 2 eV, so the species probably draws too many electrons.", "r²SCAN": 0.32, "RPBE": 0.23, "PBEsol": 0.37}, {"member": "bare Mo(110)", "note": "1s of C in Hf(NEtMe)4, bonded to 2 H, N and C; counted from free Hf(NEtMe)4's C bonded to 2 H, N and C; its sort is unchecked against measurements", "r²SCAN": -0.56, "RPBE": -0.72, "PBEsol": -0.54}, {"member": "Mo(110), with half a layer of O in threefold hollows (2×1)", "note": "1s of C in Hf(NEtMe)4, bonded to 2 H, N and C; counted from free Hf(NEtMe)4's C bonded to 2 H, N and C; its sort is unchecked against measurements", "r²SCAN": -0.88, "RPBE": -0.97, "PBEsol": -0.83}, {"member": "bare W(110)", "note": "1s of C in Hf(NEtMe)4, bonded to 2 H, N and C, and to W of the surface; counted from free Hf(NEtMe)4's C bonded to 2 H, N and C; its sort is unchecked against measurements", "r²SCAN": -0.33, "RPBE": -0.5, "PBEsol": -0.34}, {"member": "bare TiN(100)", "note": "1s of C in Hf(NEtMe)4, bonded to 2 H, N and C; the mean of 1 at -1.11 and 3 at -1.35 in r²SCAN; counted from free Hf(NEtMe)4's C bonded to 2 H, N and C; its own record has a doubt; its sort is unchecked against measurements. With a hole in every cell the work function is under 2 eV, so the species probably draws too many electrons.", "r²SCAN": -1.29, "RPBE": -1.43, "PBEsol": -1.29}, {"member": "β-Si₃N₄(0001) with 6.0 NH₂ and 6.0 NH per nm²", "note": "1s of C in Hf(NEtMe)4 (which has no bond to the surface), bonded to 2 H, N and C; counted from free Hf(NEtMe)4's C bonded to 2 H, N and C; its sort is unchecked against measurements", "r²SCAN": -0.53, "HSE06": -0.53, "PBEsol": -0.56}, {"member": "hydroxylated α-Al₂O₃(0001), with 15.3 bridging OH per nm²", "note": "1s of C in Hf(NEtMe)4, bonded to 2 H, N and C; counted from free Hf(NEtMe)4's C bonded to 2 H, N and C; its sort is unchecked against measurements", "r²SCAN": -1.09, "HSE06": -1.1, "PBEsol": -1.1}, {"member": "hydroxylated monoclinic HfO₂(-111), with 2.3 terminal OH and 2.3 bridging OH per nm²", "note": "1s of C in Hf(NEtMe)4, bonded to 2 H, N and C; counted from free Hf(NEtMe)4's C bonded to 2 H, N and C; its sort is unchecked against measurements", "r²SCAN": -0.59, "HSE06": -0.6, "PBEsol": -0.58}, {"member": "amorphous SiO₂ with 4.1 OH per nm²", "note": "1s of C in Hf(NEtMe)4, bonded to 2 H, N and C; the mean of 3 at 0.07 and 1 at 0.64 in r²SCAN; counted from free Hf(NEtMe)4's C bonded to 2 H, N and C; its sort is unchecked against measurements", "r²SCAN": 0.21, "HSE06": 0.22, "PBEsol": 0.16}, {"member": "α-cristobalite SiO₂(101) with 4.9 single silanols per nm²", "note": "1s of C in Hf(NEtMe)4 (which has no bond to the surface), bonded to 2 H, N and C; counted from free Hf(NEtMe)4's C bonded to 2 H, N and C; its own record has a doubt; its sort is unchecked against measurements", "r²SCAN": 0.09, "HSE06": 0.09, "PBEsol": 0.06}, {"member": "amorphous SiO₂ with 4.1 Si–CH₃ per nm²", "note": "1s of C in Hf(NEtMe)4 (which has no bond to the surface), bonded to 2 H, N and C; counted from free Hf(NEtMe)4's C bonded to 2 H, N and C; its sort is unchecked against measurements", "r²SCAN": -0.74, "HSE06": -0.74, "PBEsol": -0.78}, {"member": "α-cristobalite SiO₂(101) with 2.4 OSiMe₃ and 2.4 OH per nm²", "note": "1s of C in Hf(NEtMe)4 (which has no bond to the surface), bonded to 2 H, N and C; counted from free Hf(NEtMe)4's C bonded to 2 H, N and C; its sort is unchecked against measurements", "r²SCAN": -0.59, "HSE06": -0.59, "PBEsol": -0.62}], "agreement": {"margin": 0.1, "all methods": {"on_each_member's_sign": {"agree": 13, "disagree": 0, "too_close_to_tell": 1}, "on_each_pair's_order": {"agree": 82, "disagree": 0, "too_close_to_tell": 9}}, "PBEsol against r²SCAN": {"on_each_member's_sign": {"agree": 13, "disagree": 0, "too_close_to_tell": 1}, "on_each_pair's_order": {"agree": 82, "disagree": 0, "too_close_to_tell": 9}, "mean_difference": -0.00214, "mean_absolute_difference_as_percent_of_the_mean_size": 4.7, "mean_absolute_difference_in_changes_between_members_as_percent_of_their_mean_size": 7.0}, "RPBE against r²SCAN": {"on_each_member's_sign": {"agree": 7, "disagree": 0}, "on_each_pair's_order": {"agree": 20, "disagree": 0, "too_close_to_tell": 1}, "mean_difference": -0.136, "mean_absolute_difference_as_percent_of_the_mean_size": 24.1, "mean_absolute_difference_in_changes_between_members_as_percent_of_their_mean_size": 6.0}, "HSE06 against r²SCAN": {"on_each_member's_sign": {"agree": 6, "disagree": 0, "too_close_to_tell": 1}, "on_each_pair's_order": {"agree": 18, "disagree": 0, "too_close_to_tell": 3}, "mean_difference": -0.00143, "mean_absolute_difference_in_changes_between_members_as_percent_of_their_mean_size": 1.4}}}, {"quantity": "shift from free Hf(NEtMe)4's C bonded to 3 H and N, in eV", "methods_and_checks": ["Plane-wave PAW DFT in VASP 6.6.1, as the difference of total energies with and without a core hole, corrected on a surface for the hole's periodic images. Each functional takes the same structure, which r²SCAN+rVV10 in our DFT code relaxed, mostly from a learned potential's proposal. Each element's binding energies are tied to one measured line, so the functionals' agreement on their size shows little, and it's their changes between members that test them. The runs have a frozen core, and on our test molecules r²SCAN's 2p shifts of Al, Si, P and S were on average 6 to 7% larger than all-electron PySCF's, by up to 0.6 eV, and some metals' were off by as large a share or more. A small shift whose initial- and final-state parts nearly cancel can be off by a larger one. A member with unlike atoms of an element gives the sort that its note names. Unless the quantity names an element, that atom can be of another element from one member to the next, as the one that binds comes first. Outside metals each face has its own zero, its vacuum level, so a change of binding energy between faces includes that of their potentials, and spectra wouldn't show it as it stands. Members can differ in their site and coverage, and their own records have the known errors."], "members": [{"member": "bare Cu(111)", "note": "1s of C in Hf(NEtMe)4, bonded to 3 H and N; counted from free Hf(NEtMe)4's C bonded to 3 H and N (the mean of 4 such atoms, at 290.79 eV in r²SCAN, which lie from 290.73 to 290.92); its sort is unchecked against measurements", "r²SCAN": -0.62, "RPBE": -0.78, "PBEsol": -0.61}, {"member": "bare Ru(0001)", "note": "1s of C in Hf(NEtMe)4, bonded to 3 H and N; counted from free Hf(NEtMe)4's C bonded to 3 H and N (the mean of 4 such atoms, at 290.79 eV in r²SCAN, which lie from 290.73 to 290.92); its sort is unchecked against measurements", "r²SCAN": -0.35, "RPBE": -0.51, "PBEsol": -0.31}, {"member": "Ru(0001), with a quarter layer of O in hcp hollows (2×2)", "note": "1s of C in Hf(NEtMe)4, bonded to 3 H and N; the mean of 3 at -0.45 and 1 at 0.74 in r²SCAN; counted from free Hf(NEtMe)4's C bonded to 3 H and N (the mean of 4 such atoms, at 290.79 eV in r²SCAN, which lie from 290.73 to 290.92); its own record has a doubt; its sort is unchecked against measurements. With a hole in every cell the work function is under 2 eV, so the species probably draws too many electrons.", "r²SCAN": -0.15, "RPBE": -0.25, "PBEsol": -0.1}, {"member": "bare Mo(110)", "note": "1s of C in Hf(NEtMe)4, bonded to 3 H and N; counted from free Hf(NEtMe)4's C bonded to 3 H and N (the mean of 4 such atoms, at 290.79 eV in r²SCAN, which lie from 290.73 to 290.92); its sort is unchecked against measurements", "r²SCAN": -0.55, "RPBE": -0.73, "PBEsol": -0.54}, {"member": "Mo(110), with half a layer of O in threefold hollows (2×1)", "note": "1s of C in Hf(NEtMe)4, bonded to 3 H and N; counted from free Hf(NEtMe)4's C bonded to 3 H and N (the mean of 4 such atoms, at 290.79 eV in r²SCAN, which lie from 290.73 to 290.92); its sort is unchecked against measurements", "r²SCAN": -0.73, "RPBE": -0.83, "PBEsol": -0.69}, {"member": "bare W(110)", "note": "1s of C in Hf(NEtMe)4, bonded to 3 H and N; counted from free Hf(NEtMe)4's C bonded to 3 H and N (the mean of 4 such atoms, at 290.79 eV in r²SCAN, which lie from 290.73 to 290.92); its sort is unchecked against measurements", "r²SCAN": -0.41, "RPBE": -0.6, "PBEsol": -0.46}, {"member": "bare TiN(100)", "note": "1s of C in Hf(NEtMe)4, bonded to 3 H and N; counted from free Hf(NEtMe)4's C bonded to 3 H and N (the mean of 4 such atoms, at 290.79 eV in r²SCAN, which lie from 290.73 to 290.92); its own record has a doubt; its sort is unchecked against measurements. With a hole in every cell the work function is under 2 eV, so the species probably draws too many electrons.", "r²SCAN": -1.52, "RPBE": -1.63, "PBEsol": -1.5}, {"member": "β-Si₃N₄(0001) with 6.0 NH₂ and 6.0 NH per nm²", "note": "1s of C in Hf(NEtMe)4 (which has no bond to the surface), bonded to 3 H and N; counted from free Hf(NEtMe)4's C bonded to 3 H and N (the mean of 4 such atoms, at 290.79 eV in r²SCAN, which lie from 290.73 to 290.92); its sort is unchecked against measurements", "r²SCAN": -1.17, "HSE06": -1.16, "PBEsol": -1.2}, {"member": "hydroxylated α-Al₂O₃(0001), with 15.3 bridging OH per nm²", "note": "1s of C in Hf(NEtMe)4, bonded to 3 H and N; counted from free Hf(NEtMe)4's C bonded to 3 H and N (the mean of 4 such atoms, at 290.79 eV in r²SCAN, which lie from 290.73 to 290.92); its sort is unchecked against measurements", "r²SCAN": -1.22, "HSE06": -1.24, "PBEsol": -1.23}, {"member": "hydroxylated monoclinic HfO₂(-111), with 2.3 terminal OH and 2.3 bridging OH per nm²", "note": "1s of C in Hf(NEtMe)4, bonded to 3 H, N and Hf; counted from free Hf(NEtMe)4's C bonded to 3 H and N (the mean of 4 such atoms, at 290.79 eV in r²SCAN, which lie from 290.73 to 290.92); its sort is unchecked against measurements", "PBEsol": -0.82}, {"member": "amorphous SiO₂ with 4.1 OH per nm²", "note": "1s of C in Hf(NEtMe)4, bonded to 3 H and N; counted from free Hf(NEtMe)4's C bonded to 3 H and N (the mean of 4 such atoms, at 290.79 eV in r²SCAN, which lie from 290.73 to 290.92); its sort is unchecked against measurements", "r²SCAN": 0.07, "HSE06": 0.07, "PBEsol": 0.05}, {"member": "α-cristobalite SiO₂(101) with 4.9 single silanols per nm²", "note": "1s of C in Hf(NEtMe)4 (which has no bond to the surface), bonded to 3 H and N; counted from free Hf(NEtMe)4's C bonded to 3 H and N (the mean of 4 such atoms, at 290.79 eV in r²SCAN, which lie from 290.73 to 290.92); its own record has a doubt; its sort is unchecked against measurements", "r²SCAN": 0.03, "HSE06": 0.02, "PBEsol": 0.01}, {"member": "amorphous SiO₂ with 4.1 Si–CH₃ per nm²", "note": "1s of C in Hf(NEtMe)4 (which has no bond to the surface), bonded to 3 H and N; counted from free Hf(NEtMe)4's C bonded to 3 H and N (the mean of 4 such atoms, at 290.79 eV in r²SCAN, which lie from 290.73 to 290.92); its sort is unchecked against measurements", "r²SCAN": -0.69, "HSE06": -0.7, "PBEsol": -0.73}, {"member": "α-cristobalite SiO₂(101) with 2.4 OSiMe₃ and 2.4 OH per nm²", "note": "1s of C in Hf(NEtMe)4 (which has no bond to the surface), bonded to 3 H and N; counted from free Hf(NEtMe)4's C bonded to 3 H and N; its sort is unchecked against measurements. Of its like atoms that share a line, only the one with the hole gives the shift. They differ in the gas, so a step to another member can include a change of atom.", "r²SCAN": -0.69, "HSE06": -0.69, "PBEsol": -0.72}]}, {"quantity": "shift from free Hf(NEtMe)4's C bonded to 3 H and C, in eV", "methods_and_checks": ["Plane-wave PAW DFT in VASP 6.6.1, as the difference of total energies with and without a core hole, corrected on a surface for the hole's periodic images. Each functional takes the same structure, which r²SCAN+rVV10 in our DFT code relaxed, mostly from a learned potential's proposal. Each element's binding energies are tied to one measured line, so the functionals' agreement on their size shows little, and it's their changes between members that test them. The runs have a frozen core, and on our test molecules r²SCAN's 2p shifts of Al, Si, P and S were on average 6 to 7% larger than all-electron PySCF's, by up to 0.6 eV, and some metals' were off by as large a share or more. A small shift whose initial- and final-state parts nearly cancel can be off by a larger one. A member with unlike atoms of an element gives the sort that its note names. Unless the quantity names an element, that atom can be of another element from one member to the next, as the one that binds comes first. Outside metals each face has its own zero, its vacuum level, so a change of binding energy between faces includes that of their potentials, and spectra wouldn't show it as it stands. Members can differ in their site and coverage, and their own records have the known errors."], "members": [{"member": "bare Cu(111)", "note": "1s of C in Hf(NEtMe)4, bonded to 3 H and C; counted from free Hf(NEtMe)4's C bonded to 3 H and C; its own record has a doubt; its sort is unchecked against measurements. With a hole in every cell the work function is under 2 eV, so the species probably draws too many electrons.", "r²SCAN": 0.46, "RPBE": 0.2, "PBEsol": 0.43}, {"member": "bare Ru(0001)", "note": "1s of C in Hf(NEtMe)4, bonded to 3 H and C; counted from free Hf(NEtMe)4's C bonded to 3 H and C; its sort is unchecked against measurements", "r²SCAN": -0.33, "RPBE": -0.5, "PBEsol": -0.32}, {"member": "Ru(0001), with a quarter layer of O in hcp hollows (2×2)", "note": "1s of C in Hf(NEtMe)4, bonded to 3 H and C; the mean of 3 at 0.79 and 1 at -0.32 in r²SCAN; counted from free Hf(NEtMe)4's C bonded to 3 H and C; its own record has a doubt; its sort is unchecked against measurements. With a hole in every cell the work function is under 2 eV, so the species probably draws too many electrons.", "r²SCAN": 0.51, "RPBE": 0.36, "PBEsol": 0.56}, {"member": "bare Mo(110)", "note": "1s of C in Hf(NEtMe)4, bonded to 3 H and C; counted from free Hf(NEtMe)4's C bonded to 3 H and C; its own record has a doubt; its sort is unchecked against measurements", "r²SCAN": -0.03, "RPBE": -0.19, "PBEsol": -0.01}, {"member": "Mo(110), with half a layer of O in threefold hollows (2×1)", "note": "1s of C in Hf(NEtMe)4, bonded to 3 H and C; the mean of 3 at -0.43 and 1 at -0.82 in r²SCAN; counted from free Hf(NEtMe)4's C bonded to 3 H and C; its sort is unchecked against measurements", "r²SCAN": -0.52, "RPBE": -0.62, "PBEsol": -0.47}, {"member": "bare W(110)", "note": "1s of C in Hf(NEtMe)4, bonded to 3 H and C; counted from free Hf(NEtMe)4's C bonded to 3 H and C; its own record has a doubt; its sort is unchecked against measurements. With a hole in every cell the work function is under 2 eV, so the species probably draws too many electrons.", "r²SCAN": 0.2, "RPBE": 0.01, "PBEsol": 0.15}, {"member": "bare TiN(100)", "note": "1s of C in Hf(NEtMe)4, bonded to 3 H and C; counted from free Hf(NEtMe)4's C bonded to 3 H and C; its own record has a doubt; its sort is unchecked against measurements. With a hole in every cell the work function is under 2 eV, so the species probably draws too many electrons.", "r²SCAN": -1.04, "RPBE": -1.25, "PBEsol": -1.04}, {"member": "β-Si₃N₄(0001) with 6.0 NH₂ and 6.0 NH per nm²", "note": "1s of C in Hf(NEtMe)4 (which has no bond to the surface), bonded to 3 H and C; counted from free Hf(NEtMe)4's C bonded to 3 H and C; its sort is unchecked against measurements", "r²SCAN": -0.49, "HSE06": -0.48, "PBEsol": -0.5}, {"member": "hydroxylated α-Al₂O₃(0001), with 15.3 bridging OH per nm²", "note": "1s of C in Hf(NEtMe)4, bonded to 3 H and C; counted from free Hf(NEtMe)4's C bonded to 3 H and C; its sort is unchecked against measurements", "r²SCAN": -1.14, "HSE06": -1.15, "PBEsol": -1.13}, {"member": "hydroxylated monoclinic HfO₂(-111), with 2.3 terminal OH and 2.3 bridging OH per nm²", "note": "1s of C in Hf(NEtMe)4, bonded to 3 H and C; counted from free Hf(NEtMe)4's C bonded to 3 H and C; its sort is unchecked against measurements", "r²SCAN": -0.47, "HSE06": -0.46, "PBEsol": -0.49}, {"member": "amorphous SiO₂ with 4.1 OH per nm²", "note": "1s of C in Hf(NEtMe)4, bonded to 3 H and C; the mean of 2 at -0.31 and 2 at 0.28 in r²SCAN; counted from free Hf(NEtMe)4's C bonded to 3 H and C; its sort is unchecked against measurements", "r²SCAN": -0.01, "HSE06": 0.0, "PBEsol": -0.04}, {"member": "α-cristobalite SiO₂(101) with 4.9 single silanols per nm²", "note": "1s of C in Hf(NEtMe)4 (which has no bond to the surface), bonded to 3 H and C; the mean of 3 at -0.22 and 1 at 0.31 in r²SCAN; counted from free Hf(NEtMe)4's C bonded to 3 H and C; its own record has a doubt; its sort is unchecked against measurements", "r²SCAN": -0.09, "HSE06": -0.09, "PBEsol": -0.15}, {"member": "amorphous SiO₂ with 4.1 Si–CH₃ per nm²", "note": "1s of C in Hf(NEtMe)4 (which has no bond to the surface), bonded to 3 H and C; counted from free Hf(NEtMe)4's C bonded to 3 H and C; its sort is unchecked against measurements", "r²SCAN": -0.83, "HSE06": -0.82, "PBEsol": -0.85}, {"member": "α-cristobalite SiO₂(101) with 2.4 OSiMe₃ and 2.4 OH per nm²", "note": "1s of C in Hf(NEtMe)4 (which has no bond to the surface), bonded to 3 H and C; counted from free Hf(NEtMe)4's C bonded to 3 H and C; its sort is unchecked against measurements", "r²SCAN": -0.59, "HSE06": -0.59, "PBEsol": -0.62}], "agreement": {"margin": 0.1, "all methods": {"on_each_member's_sign": {"agree": 10, "disagree": 0, "too_close_to_tell": 4}, "on_each_pair's_order": {"agree": 81, "disagree": 0, "too_close_to_tell": 10}}, "PBEsol against r²SCAN": {"on_each_member's_sign": {"agree": 11, "disagree": 0, "too_close_to_tell": 3}, "on_each_pair's_order": {"agree": 81, "disagree": 0, "too_close_to_tell": 10}, "mean_difference": -0.00786, "mean_absolute_difference_as_percent_of_the_mean_size": 5.8, "mean_absolute_difference_in_changes_between_members_as_percent_of_their_mean_size": 6.4}, "RPBE against r²SCAN": {"on_each_member's_sign": {"agree": 5, "disagree": 0, "too_close_to_tell": 2}, "on_each_pair's_order": {"agree": 20, "disagree": 0, "too_close_to_tell": 1}, "mean_difference": -0.177, "mean_absolute_difference_as_percent_of_the_mean_size": 40.1, "mean_absolute_difference_in_changes_between_members_as_percent_of_their_mean_size": 8.8}, "HSE06 against r²SCAN": {"on_each_member's_sign": {"agree": 5, "disagree": 0, "too_close_to_tell": 2}, "on_each_pair's_order": {"agree": 18, "disagree": 0, "too_close_to_tell": 3}, "mean_difference": 0.00429, "mean_absolute_difference_as_percent_of_the_mean_size": 1.4, "mean_absolute_difference_in_changes_between_members_as_percent_of_their_mean_size": 1.8}}}, {"quantity": "shift from the substrate's own line, of a surface atom that the species has changed, in eV", "methods_and_checks": ["Plane-wave PAW DFT in VASP 6.6.1, as the difference of total energies with and without a core hole, corrected on a surface for the hole's periodic images. Each functional takes the same structure, which r²SCAN+rVV10 in our DFT code relaxed, mostly from a learned potential's proposal. Each element's binding energies are tied to one measured line, so the functionals' agreement on their size shows little, and it's their changes between members that test them. The runs have a frozen core, and on our test molecules r²SCAN's 2p shifts of Al, Si, P and S were on average 6 to 7% larger than all-electron PySCF's, by up to 0.6 eV, and some metals' were off by as large a share or more. A small shift whose initial- and final-state parts nearly cancel can be off by a larger one. A member with unlike atoms of an element gives the sort that its note names. Unless the quantity names an element, that atom can be of another element from one member to the next, as the one that binds comes first. Outside metals each face has its own zero, its vacuum level, so a change of binding energy between faces includes that of their potentials, and spectra wouldn't show it as it stands. Members can differ in their site and coverage, and their own records have the known errors."], "members": [{"member": "bare Cu(111)", "note": "2p3/2 of surface Cu bonded to 9 Cu, and to N of the species; its sort is unchecked against measurements", "r²SCAN": -0.24, "RPBE": -0.24, "PBEsol": -0.25}, {"member": "bare Ru(0001)", "note": "3d5/2 of surface Ru bonded to 9 Ru, and to N and Hf of the species; its sort is unchecked against measurements", "r²SCAN": -0.28, "RPBE": -0.27, "PBEsol": -0.25}, {"member": "Ru(0001), with a quarter layer of O in hcp hollows (2×2)", "note": "3d5/2 of surface Ru bonded to O and 9 Ru, and to N of the species; its own record has a doubt; its sort is unchecked against measurements", "r²SCAN": 0.14, "RPBE": 0.12, "PBEsol": 0.14}, {"member": "bare Mo(110)", "note": "3d5/2 of surface Mo bonded to 10 Mo, and to N of the species; its sort is unchecked against measurements", "r²SCAN": -0.12, "RPBE": -0.14, "PBEsol": -0.13}, {"member": "Mo(110), with half a layer of O in threefold hollows (2×1)", "note": "3d5/2 of surface Mo bonded to 2 O and 10 Mo, and to N of the species; its sort is unchecked against measurements", "r²SCAN": 0.43, "RPBE": 0.39, "PBEsol": 0.39}, {"member": "bare W(110)", "note": "4f7/2 of surface W bonded to 10 W, and to N of the species; its sort is unchecked against measurements", "r²SCAN": -0.1, "RPBE": -0.1, "PBEsol": -0.1}, {"member": "bare TiN(100)", "note": "2p3/2 of surface Ti bonded to 5 N, and to N of the species; its sort is unchecked against measurements", "r²SCAN": 0.17, "RPBE": 0.13, "PBEsol": 0.13}, {"member": "hydroxylated α-Al₂O₃(0001), with 15.3 bridging OH per nm²", "note": "1s of surface O bonded to H and 2 Al, and to Hf of the species; its sort is unchecked against measurements", "r²SCAN": 1.41, "HSE06": 1.44, "PBEsol": 1.25}, {"member": "hydroxylated monoclinic HfO₂(-111), with 2.3 terminal OH and 2.3 bridging OH per nm²", "note": "4f7/2 of surface Hf bonded to 6 O, and to N of the species; its sort is unchecked against measurements", "r²SCAN": -0.05, "HSE06": -0.03, "PBEsol": -0.07}, {"member": "amorphous SiO₂ with 4.1 OH per nm²", "note": "2p3/2 of surface Si bonded to 4 O, and to N of the species; its sort is unchecked against measurements", "r²SCAN": -0.31, "HSE06": -0.29, "PBEsol": -0.32}], "agreement": {"margin": 0.1, "all methods": {"on_each_member's_sign": {"agree": 8, "disagree": 0, "too_close_to_tell": 2}, "on_each_pair's_order": {"agree": 37, "disagree": 0, "too_close_to_tell": 8}}, "PBEsol against r²SCAN": {"on_each_member's_sign": {"agree": 8, "disagree": 0, "too_close_to_tell": 2}, "on_each_pair's_order": {"agree": 38, "disagree": 0, "too_close_to_tell": 7}, "mean_difference": -0.026, "mean_absolute_difference_as_percent_of_the_mean_size": 9.8, "mean_absolute_difference_in_changes_between_members_as_percent_of_their_mean_size": 9.5}, "RPBE against r²SCAN": {"on_each_member's_sign": {"agree": 6, "disagree": 0, "too_close_to_tell": 1}, "on_each_pair's_order": {"agree": 17, "disagree": 0, "too_close_to_tell": 4}, "mean_difference": -0.0157, "mean_absolute_difference_as_percent_of_the_mean_size": 8.8, "mean_absolute_difference_in_changes_between_members_as_percent_of_their_mean_size": 7.8}, "HSE06 against r²SCAN": {"on_each_member's_sign": {"agree": 2, "disagree": 0, "too_close_to_tell": 1}, "on_each_pair's_order": {"agree": 3, "disagree": 0}, "mean_difference": 0.0233, "mean_absolute_difference_as_percent_of_the_mean_size": 4.0, "mean_absolute_difference_in_changes_between_members_as_percent_of_their_mean_size": 0.6}}}, {"quantity": "Hf 4f7/2 binding energy from the clean face's vacuum level, in eV", "methods_and_checks": ["Plane-wave PAW DFT in VASP 6.6.1, as the difference of total energies with and without a core hole, corrected on a surface for the hole's periodic images. Each functional takes the same structure, which r²SCAN+rVV10 in our DFT code relaxed, mostly from a learned potential's proposal. Each element's binding energies are tied to one measured line, so the functionals' agreement on their size shows little, and it's their changes between members that test them. The runs have a frozen core, and on our test molecules r²SCAN's 2p shifts of Al, Si, P and S were on average 6 to 7% larger than all-electron PySCF's, by up to 0.6 eV, and some metals' were off by as large a share or more. A small shift whose initial- and final-state parts nearly cancel can be off by a larger one. A member with unlike atoms of an element gives the sort that its note names. Unless the quantity names an element, that atom can be of another element from one member to the next, as the one that binds comes first. Outside metals each face has its own zero, its vacuum level, so a change of binding energy between faces includes that of their potentials, and spectra wouldn't show it as it stands. Members can differ in their site and coverage, and their own records have the known errors."], "members": [{"member": "β-Si₃N₄(0001) with 6.0 NH₂ and 6.0 NH per nm²", "note": "4f7/2 of Hf in Hf(NEtMe)4 (which has no bond to the surface), bonded to 4 N; its sort is unchecked against measurements", "r²SCAN": 19.66, "HSE06": 19.67, "PBEsol": 19.36}, {"member": "hydroxylated α-Al₂O₃(0001), with 15.3 bridging OH per nm²", "note": "4f7/2 of Hf in Hf(NEtMe)4, bonded to 4 N, and to O of the surface; its sort is unchecked against measurements", "r²SCAN": 19.73, "HSE06": 19.74, "PBEsol": 19.43}, {"member": "hydroxylated monoclinic HfO₂(-111), with 2.3 terminal OH and 2.3 bridging OH per nm²", "note": "4f7/2 of Hf in Hf(NEtMe)4, bonded to 4 N and C, and to 2 O of the surface; its sort is unchecked against measurements", "r²SCAN": 20.92, "HSE06": 20.93, "PBEsol": 20.56}, {"member": "amorphous SiO₂ with 4.1 OH per nm²", "note": "4f7/2 of Hf in Hf(NEtMe)4, bonded to 4 N, and to O of the surface; its sort is unchecked against measurements", "r²SCAN": 20.81, "HSE06": 20.82, "PBEsol": 20.47}, {"member": "α-cristobalite SiO₂(101) with 4.9 single silanols per nm²", "note": "4f7/2 of Hf in Hf(NEtMe)4 (which has no bond to the surface), bonded to 4 N; its own record has a doubt; its sort is unchecked against measurements", "r²SCAN": 20.37, "HSE06": 20.36, "PBEsol": 20.06}, {"member": "amorphous SiO₂ with 4.1 Si–CH₃ per nm²", "note": "4f7/2 of Hf in Hf(NEtMe)4 (which has no bond to the surface), bonded to 4 N; its sort is unchecked against measurements", "r²SCAN": 19.5, "HSE06": 19.49, "PBEsol": 19.19}, {"member": "α-cristobalite SiO₂(101) with 2.4 OSiMe₃ and 2.4 OH per nm²", "note": "4f7/2 of Hf in Hf(NEtMe)4 (which has no bond to the surface), bonded to 4 N; its sort is unchecked against measurements", "r²SCAN": 19.54, "HSE06": 19.52, "PBEsol": 19.23}], "agreement": {"margin": 0.1, "all methods": {"on_each_member's_sign": {"agree": 7, "disagree": 0}, "on_each_pair's_order": {"agree": 18, "disagree": 0, "too_close_to_tell": 3}}, "HSE06 against r²SCAN": {"on_each_member's_sign": {"agree": 7, "disagree": 0}, "on_each_pair's_order": {"agree": 19, "disagree": 0, "too_close_to_tell": 2}, "mean_difference": 0.0, "mean_absolute_difference_as_percent_of_the_mean_size": 0.1, "mean_absolute_difference_in_changes_between_members_as_percent_of_their_mean_size": 2.0}, "PBEsol against r²SCAN": {"on_each_member's_sign": {"agree": 7, "disagree": 0}, "on_each_pair's_order": {"agree": 18, "disagree": 0, "too_close_to_tell": 3}, "mean_difference": -0.319, "mean_absolute_difference_as_percent_of_the_mean_size": 1.6, "mean_absolute_difference_in_changes_between_members_as_percent_of_their_mean_size": 3.5}}}, {"quantity": "N 1s binding energy from the clean face's vacuum level, in eV", "methods_and_checks": ["Plane-wave PAW DFT in VASP 6.6.1, as the difference of total energies with and without a core hole, corrected on a surface for the hole's periodic images. Each functional takes the same structure, which r²SCAN+rVV10 in our DFT code relaxed, mostly from a learned potential's proposal. Each element's binding energies are tied to one measured line, so the functionals' agreement on their size shows little, and it's their changes between members that test them. The runs have a frozen core, and on our test molecules r²SCAN's 2p shifts of Al, Si, P and S were on average 6 to 7% larger than all-electron PySCF's, by up to 0.6 eV, and some metals' were off by as large a share or more. A small shift whose initial- and final-state parts nearly cancel can be off by a larger one. A member with unlike atoms of an element gives the sort that its note names. Unless the quantity names an element, that atom can be of another element from one member to the next, as the one that binds comes first. Outside metals each face has its own zero, its vacuum level, so a change of binding energy between faces includes that of their potentials, and spectra wouldn't show it as it stands. Members can differ in their site and coverage, and their own records have the known errors."], "members": [{"member": "β-Si₃N₄(0001) with 6.0 NH₂ and 6.0 NH per nm²", "note": "1s of N in Hf(NEtMe)4 (which has no bond to the surface), bonded to 2 C and Hf; its sort is unchecked against measurements", "r²SCAN": 402.1, "HSE06": 402.14, "PBEsol": 402.25}, {"member": "hydroxylated α-Al₂O₃(0001), with 15.3 bridging OH per nm²", "note": "1s of N in Hf(NEtMe)4, bonded to 2 C and Hf; the mean of 1 at 401.39 and 3 at 401.82 in r²SCAN; its sort is unchecked against measurements", "r²SCAN": 401.71, "HSE06": 401.74, "PBEsol": 401.9}, {"member": "hydroxylated monoclinic HfO₂(-111), with 2.3 terminal OH and 2.3 bridging OH per nm²", "note": "1s of N in Hf(NEtMe)4, bonded to 2 C and Hf, and to Hf of the surface; its sort is unchecked against measurements", "r²SCAN": 402.59, "HSE06": 402.69, "PBEsol": 402.77}, {"member": "amorphous SiO₂ with 4.1 OH per nm²", "note": "1s of N in Hf(NEtMe)4, bonded to 2 C and Hf, and to Si of the surface; its sort is unchecked against measurements", "r²SCAN": 404.45, "HSE06": 404.56, "PBEsol": 404.58}, {"member": "α-cristobalite SiO₂(101) with 4.9 single silanols per nm²", "note": "1s of N in Hf(NEtMe)4 (which has no bond to the surface), bonded to 2 C and Hf; its own record has a doubt; its sort is unchecked against measurements", "r²SCAN": 402.96, "HSE06": 403.0, "PBEsol": 403.11}, {"member": "amorphous SiO₂ with 4.1 Si–CH₃ per nm²", "note": "1s of N in Hf(NEtMe)4 (which has no bond to the surface), bonded to 2 C and Hf; its sort is unchecked against measurements", "r²SCAN": 402.09, "HSE06": 402.13, "PBEsol": 402.23}, {"member": "α-cristobalite SiO₂(101) with 2.4 OSiMe₃ and 2.4 OH per nm²", "note": "1s of N in Hf(NEtMe)4 (which has no bond to the surface), bonded to 2 C and Hf; its sort is unchecked against measurements", "r²SCAN": 401.96, "HSE06": 402.0, "PBEsol": 402.11}], "agreement": {"margin": 0.1, "all methods": {"on_each_member's_sign": {"agree": 7, "disagree": 0}, "on_each_pair's_order": {"agree": 20, "disagree": 0, "too_close_to_tell": 1}}, "HSE06 against r²SCAN": {"on_each_member's_sign": {"agree": 7, "disagree": 0}, "on_each_pair's_order": {"agree": 20, "disagree": 0, "too_close_to_tell": 1}, "mean_difference": 0.0571, "mean_absolute_difference_as_percent_of_the_mean_size": 0.0, "mean_absolute_difference_in_changes_between_members_as_percent_of_their_mean_size": 3.4}, "PBEsol against r²SCAN": {"on_each_member's_sign": {"agree": 7, "disagree": 0}, "on_each_pair's_order": {"agree": 20, "disagree": 0, "too_close_to_tell": 1}, "mean_difference": 0.156, "mean_absolute_difference_as_percent_of_the_mean_size": 0.0, "mean_absolute_difference_in_changes_between_members_as_percent_of_their_mean_size": 2.4}}}, {"quantity": "C 1s binding energy from the clean face's vacuum level, in eV", "methods_and_checks": ["Plane-wave PAW DFT in VASP 6.6.1, as the difference of total energies with and without a core hole, corrected on a surface for the hole's periodic images. Each functional takes the same structure, which r²SCAN+rVV10 in our DFT code relaxed, mostly from a learned potential's proposal. Each element's binding energies are tied to one measured line, so the functionals' agreement on their size shows little, and it's their changes between members that test them. The runs have a frozen core, and on our test molecules r²SCAN's 2p shifts of Al, Si, P and S were on average 6 to 7% larger than all-electron PySCF's, by up to 0.6 eV, and some metals' were off by as large a share or more. A small shift whose initial- and final-state parts nearly cancel can be off by a larger one. A member with unlike atoms of an element gives the sort that its note names. Unless the quantity names an element, that atom can be of another element from one member to the next, as the one that binds comes first. Outside metals each face has its own zero, its vacuum level, so a change of binding energy between faces includes that of their potentials, and spectra wouldn't show it as it stands. Members can differ in their site and coverage, and their own records have the known errors."], "members": [{"member": "β-Si₃N₄(0001) with 6.0 NH₂ and 6.0 NH per nm²", "note": "1s of C in Hf(NEtMe)4 (which has no bond to the surface), bonded to 3 H and N; its sort is unchecked against measurements", "r²SCAN": 289.62, "HSE06": 289.65, "PBEsol": 289.56}, {"member": "hydroxylated α-Al₂O₃(0001), with 15.3 bridging OH per nm²", "note": "1s of C in Hf(NEtMe)4, bonded to 3 H and N; its sort is unchecked against measurements", "r²SCAN": 289.56, "HSE06": 289.57, "PBEsol": 289.53}, {"member": "hydroxylated monoclinic HfO₂(-111), with 2.3 terminal OH and 2.3 bridging OH per nm²", "note": "1s of C in Hf(NEtMe)4, bonded to 3 H, N and Hf; its sort is unchecked against measurements", "r²SCAN": 289.99, "HSE06": 290.02, "PBEsol": 289.94}, {"member": "amorphous SiO₂ with 4.1 OH per nm²", "note": "1s of C in Hf(NEtMe)4, bonded to 3 H and N; its sort is unchecked against measurements", "r²SCAN": 290.85, "HSE06": 290.88, "PBEsol": 290.81}, {"member": "α-cristobalite SiO₂(101) with 4.9 single silanols per nm²", "note": "1s of C in Hf(NEtMe)4 (which has no bond to the surface), bonded to 3 H and N; its own record has a doubt; its sort is unchecked against measurements", "r²SCAN": 290.82, "HSE06": 290.84, "PBEsol": 290.77}, {"member": "amorphous SiO₂ with 4.1 Si–CH₃ per nm²", "note": "1s of C in Hf(NEtMe)4 (which has no bond to the surface), bonded to 2 H, N and C; its sort is unchecked against measurements", "r²SCAN": 290.08, "HSE06": 290.12, "PBEsol": 290.05}, {"member": "α-cristobalite SiO₂(101) with 2.4 OSiMe₃ and 2.4 OH per nm²", "note": "1s of C in Hf(NEtMe)4 (which has no bond to the surface), bonded to 3 H and N; its sort is unchecked against measurements", "r²SCAN": 290.04, "HSE06": 290.07, "PBEsol": 289.99}]}]}